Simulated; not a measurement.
{"formula": "Ce3MnGaS7", "space_group": "P6_3", "property": "altermagnetism and spin splitting", "method": {"name": "r²SCAN", "program": "dft", "known_error": "Its classing of a given order agreed with a second analysis for all 137 antiferromagnets in our tests, and r²SCAN overstated the largest splitting by 40% in the one metal that we set against photoemission (Yang et al., arXiv:2405.12575)."}, "notes": ["These values belong to the calculated collinear order, which may well not be the real one, and another order would have others.", "A mean splitting is over a k-mesh with points where symmetry allows no splitting, which in our tests made it typically 5% too low, and can hide most of a small one.", "The remaining notes are on the crystal's structure and ground state.", "r²SCAN leaves the 4f electron of trivalent Ce at the Fermi level, which can make an insulator a metal. A partly filled 4f shell has several states in r²SCAN, and a calculation can end in one that is up to 0.1 eV per atom above the lowest.", "r²SCAN can choose the wrong magnetic order, or give one to a crystal that really has none."], "caution": "The crystal's structure or ground state is in some doubt; see the notes after the results.", "structure": {"cell": {"a": 10.128, "c": 6.079}, "sites": [["Ce", "6c", 0.1438, 0.3755, 0], ["Mn", "2a", 0, 0, 0.2903], ["Ga", "2b", "1/3", "2/3", 0.4186], ["S", "2b", "1/3", "2/3", 0.7872], ["S", "6c", 0.0923, 0.2356, 0.5495], ["S", "6c", 0.0974, 0.5788, 0.2696]], "relaxed_in": "r²SCAN", "starting_structure": "a calculated one from the Open Quantum Materials Database"}, "values": {"is_altermagnet": true, "largest_spin_moment_within_a_sphere_μB": 4.21, "wave_type": "g", "mean_splitting_in_the_top_1_eV_of_filled_states_eV": 0.008, "mean_splitting_in_the_bottom_1_eV_of_empty_states_eV": 0.004, "largest_splitting_in_those_filled_states_eV": 0.065, "is_clearly_below_other_sorts_of_order": false, "best_other_order_less_best_altermagnet_meV_per_magnetic_atom": 0.7}, "ground_state": {"method": "r²SCAN", "program": "dft", "energy_above_hull_meV_per_atom": 0, "magnetic_order": "antiferromagnetic", "kind_of_order_is_decided_in_this_method": false}, "notes_on_the_results": {"notes": ["In the calculated order, Mn spins are opposed in all of the Mn–Mn pairs at 3.04 Å. In the calculated order, Ce spins are opposed in 2/3 of the Ce–Ce pairs at 4.50 Å and in all at 5.61 Å. The real crystal's pattern can be another.", "It is an altermagnet, of g-wave type. No translation or inversion takes one spin's atoms to the other's, but a sixfold screw rotation does. So the two spins' bands are split, with a sign that changes across four surfaces through Γ. Of the orders that were searched, the best that isn't an altermagnet lies within 1 meV per Ce or Mn atom of it, which is too close to rank. That compares the best order of each sort on the structure and k-points of the search's rougher runs, and so leaves out what each gains by relaxing. An order that alternates from cell to cell is no altermagnet. For each of the 3 distinct ways to double the cell, the one that is most like this order was also run, with no atom moved from this order's own relaxed structure. The lowest of those, which alternates across the (100) planes, lies within 1 meV per Ce or Mn atom of it, which is too close to rank. The energy that is given for the best other order counts the lowest of the doubled cells too.", "The splittings leave out spin–orbit coupling, and are between each band and the same band of the other spin at its k-point. The largest splitting found in the top 1 eV of the filled states is 0.065 eV, between −0.89 and −0.83 eV from the valence top, at a point near k = (0.33, 0.33, 0.33). Bands are paired in order of energy, which understates a splitting where they cross. Here k is in the reciprocal axes of the conventional cell.", "The remaining notes are on the crystal's structure and ground state.", "The magnetic order is undecided, since the lowest states are too close to rank with confidence.", "Beside the open 4f shell of trivalent Ce, the gap in r²SCAN usually opens at the 4f levels, and one of this size was typically a third of HSE06's in our tests."]}, "run_times": {"this_property": ["r²SCAN single point, with its SCF unconverged, 3 runs (48 atoms, 48 k-points, spin-polarised): 26 to 38 min each on 16 vCPUs (AMD EPYC), summing to 90 min.", "r²SCAN single point, 3 runs (48 atoms, 48 k-points, spin-polarised): 56 min to 2.4 h each on 32 vCPUs, summing to 4.4 h.", "Together these used 165 vCPU-hours."]}}